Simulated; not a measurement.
{"formula": "NbNi3", "space_group": "Pmmn", "property": "relaxed structure and ground state", "method": {"name": "r²SCAN", "program": "dft", "in_general": "The crystal is relaxed with density functional theory in a plane-wave PAW code, using r²SCAN, a meta-GGA functional, with spin. DFT starts from a learned potential's guess (PET-MAD or PET-OMat) where that lies near the starting structure, and from the starting structure too where the guess goes far. A few collinear magnetic orders are tried wherever a moment survives, and the relaxation keeps the starting symmetry unless such an order lowers it. All this is at 0 K, for perfectly ordered crystals, without zero-point energy, spin–orbit coupling, a Hubbard U or long-range dispersion forces."}, "structure": {"origin_choice": 2, "cell": {"a": 4.216, "b": 5.062, "c": 4.512}, "sites": [["Nb", "2a", 0.25, 0.25, 0.1505], ["Ni", "2b", 0.25, 0.75, 0.1833], ["Ni", "4e", 0.25, 0.001, 0.6583]], "relaxed_in": "r²SCAN", "starting_structure": "a measured one from the Crystallography Open Database", "before_relaxation": {"space_group": "Pmmn", "origin_choice": 2, "cell": {"a": 4.25, "b": 5.11, "c": 4.54}, "sites": [["Nb", "2a", 0.25, 0.25, 0.167], ["Ni", "2b", 0.25, 0.75, 0.167], ["Ni", "4e", 0.25, 0, 0.667]]}}, "values": {"volume_Å3_per_atom": 12.04, "density_g_per_cm3": 9.28, "formation_energy_eV_per_atom": -0.281, "cohesive_energy_eV_per_atom": 5.38, "band_gap_eV": 0.0, "magnetic_order": "none"}, "measured": ["Measured at an unlisted temperature: a = 4.250 Å, b = 5.110 Å and c = 4.540 Å (Zhurnal Neorganicheskoi Khimii 3, 1626, 1958; COD 1522733). The relaxed volume is 2.3% smaller. In the measured cell, the relaxed fractional coordinates put every atom within 0.08 Å of its measured place."], "notes_on_the_results": {"notes": ["Relaxed NbNi₃: space group Pmmn, 8 atoms in the primitive cell, 12.04 Å³ per atom, 9.28 g/cm³", "Neighbours: Nb has 12 Ni at 2.54 to 2.62 Å [anticuboctahedron]. Ni1 has 8 Ni (2 at 2.49, 4 at 2.56 and 2 at 2.69 Å) and 4 Nb (2 at 2.54 and 2 at 2.59 Å) [anticuboctahedron]. Ni2 has 8 Ni at 2.49 to 2.69 Å and 4 Nb (1 at 2.55, 2 at 2.61 and 1 at 2.62 Å) [anticuboctahedron]. The shortest Nb–Nb distance is 3.56 Å.", "Formation energy: −0.281 eV per atom, from bcc Nb (space group Im-3m) and ferromagnetic fcc Ni (space group Fm-3m).", "Cohesive energy: 5.38 eV per atom, from free atoms. The elements' own are Nb 6.43, Ni 4.65. The calculated values leave out spin–orbit coupling.", "Magnetism: no moments. No lower state came from starting with parallel or opposed spins.", "Band gap (r²SCAN): none, so it is a metal. The density of states at the Fermi level, averaged over about 0.1 eV, is 0.63 per eV per atom."]}, "run_times": {"this_calculation": ["r²SCAN single point, 11 runs (8 atoms): from 12 s (336 k-points, spin-polarised, light settings) to 28 s (896 k-points) on 4 vCPUs, summing to 3.4 min.", "r²SCAN single point (16 atoms, 168 k-points, spin-polarised, light settings): 9 s on 16 vCPUs (AMD EPYC).", "r²SCAN relaxation, 2 runs (8 atoms): 6 s (420 k-points, 5 steps) and 10 s (896 k-points, 4 steps) on 16 vCPUs (AMD EPYC).", "r²SCAN single point with band energies (8 atoms, 490 k-points, bands at 360 k-points): 27 s on 16 vCPUs (AMD EPYC).", "Together these used 27 vCPU-minutes."]}}